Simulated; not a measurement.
{"formula": "RbSn2(PO4)3", "space_group": "R-3", "property": "point defect", "of": {"defect": "interstitial H"}, "method": {"name": "HSE06 supercell at one k-point, with the atoms held where r²SCAN left them after a search in PBEsol, and corrected for its size", "program": "VASP 6.6.1, with our DFT code for the band gap and the permittivities, and pydefect 0.10.1 for the correction"}, "notes": ["Charges from +1 to −1 were calculated, in a supercell of 108 atoms whose images lie 9.4 Å apart. There, at one mean-value k-point, away from Γ, VASP relaxed eleven defect structures with PBEsol, and then, with r²SCAN, the best at each charge that the defect held. A relaxation stops, often at its first step in the second functional, once it is predicted to gain under 4 meV more in the first or 8 meV in the second, and that gain is counted. One that runs out of steps may have up to 50 meV left. The size correction (after Kumagai and Oba) uses a static permittivity of 6.7.", "VASP then ran HSE06 on four of the defect's structures and on the perfect cell, with the atoms held. Those are the states that were stable in r²SCAN or might become so, and the hybrid hasn't tested any other charge. The valence-band top is the perfect cell's highest level, moved by r²SCAN's step from its k-point to the true top, and the gap of 5.7 eV is HSE06's by our DFT code. These values leave out spin–orbit coupling, which hardly changes the ground state's gap.", "Only its likeliest places were calculated, so a lower one may have been missed. Only the nearest neighbours are listed, so longer bonds may be left out.", "The remaining notes are on the crystal's structure and ground state.", "The gap in r²SCAN is typically 20 to 30% too narrow, by our tests."], "caution": "Some of these results are doubtful; see the notes after them.", "structure": {"cell": {"a": 8.332, "c": 24.115}, "sites": [["Rb", "3a", 0, 0, 0], ["Rb", "3b", 0, 0, 0.5], ["Sn", "6c", 0, 0, 0.1493], ["Sn", "6c", 0, 0, 0.3443], ["P", "18f", 0.0017, 0.2894, 0.2505], ["O", "18f", 0.0299, 0.8265, 0.0955], ["O", "18f", 0.0392, 0.2174, 0.1965], ["O", "18f", 0.0743, 0.8557, 0.3964], ["O", "18f", 0.0896, 0.8593, 0.7042]], "relaxed_in": "r²SCAN", "starting_structure": "a measured one from the Crystallography Open Database"}, "values": {"host_band_gap_eV": 5.7, "stable_charges": [1, -1], "transition_levels": [{"charges": "+1/-1", "above_valence_band_eV": 4.53, "below_conduction_band_eV": 1.17}]}, "ground_state": {"method": "r²SCAN", "program": "our DFT code", "energy_above_hull_meV_per_atom": 0, "magnetic_order": "none"}, "notes_on_the_results": {"notes": ["As the Fermi level rises through the gap, the defect's charge goes from +1 to −1. (+1/−1) lies 4.53 eV above the valence-band top and 1.17 eV below the conduction-band bottom. It takes more than one electron at once (negative U), and there the charge 0 lies 0.25 eV higher.", "Counting from the valence-band top, the study from r²SCAN's energies, in the same gap, has (+1/−1) at 4.55 eV.", "At a charge of +1, it has 1 O at 1.02 Å. At a charge of −1, it has 1 O at 1.00 Å, and 3 O atoms have moved 0.8 to 1.1 Å off their sites.", "In r²SCAN the lowest state at a charge of −1 came from the proton's own structure, and lies 0.01 eV below the best from the other starting structures. From +1 to that state the H stays bonded to O, and one Sn–O bond lengthens from 2.03 to 2.59 Å.", "HSE06 often makes so wide a gap too narrow, by a few tenths of an eV or, in the widest, by over 2 eV, so levels may lie further from one edge or both than is given, and one just inside the true gap may be missed."], "on_the_method": {"known_error": "This sort of defect wasn't checked systematically, but donors' levels deeper than 0.1 eV were 0.3 eV from measured ones on average, and anion vacancies' 0.5 eV."}}, "run_times": {"this_property": ["Our DFT code, r²SCAN single point (36 atoms, 25 k-points): 11 s on 4 vCPUs (AMD EPYC).", "Our DFT code, HSE06 single point (36 atoms, 16 k-points): 59 s on 16 vCPUs (AMD EPYC).", "Our DFT code, r²SCAN single point with band energies (36 atoms, 50 k-points, bands at 4 k-points): 9 s on 16 vCPUs (AMD EPYC).", "Our DFT code, r²SCAN DFPT Γ-point phonons, permittivity and Born charges with their ground state (36 atoms, 25 k-points, further k-points of its own for the field's response): 83 s on 16 vCPUs (AMD EPYC).", "pydefect, finite-size charge corrections, 15 runs: 2 to 4 s each on 4 vCPUs (AMD EPYC), summing to 46 s.", "Its runs, timed or not, include those on the perfect crystal, and the semilocal search for the defect's structures."]}}